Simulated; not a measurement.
{"material": "amorphous SiO₂/largely crystalline HfO₂ with an oxide layer of 50% Dy and 50% W", "family": "dipole layers between amorphous silica and largely crystalline hafnia", "design": {"dopant": "Dy", "codopant": "W", "share": 50}, "added_cations_1e14_per_cm2": {"Dy": 3.63, "W": 3.63}, "method": "Learned potentials made this structure. NEP89 quenched the two films, and PET-MAD relaxed them, and then, with every mass set to 25 u, melted the middle of the stack at 5000 K, held it at 3200 K for 4.5 ps, cooled it to 1400 K in 9 ps and then to 100 K, and relaxed it. r²SCAN in our DFT code at 500 eV (PAW, Γ point, dipole correction) then relaxed it for up to 12 steps, towards 0.12 eV/Å. Atoms tagged 0 stayed where the potentials put them, and those tagged 2 moved as one body. The undoped stacks' and crystalline oxides' values were calculated beforehand in our DFT code, with the same PAW files. A threshold shift is the vacuum step of a blank, which is the same stack with a layer of HfO₂, less this stack's. The learned potential is poor for open 4f shells, so it melted Y in place of Dy, and only the DFT relaxation tells the two apart. There Dy is trivalent, with its 4f electrons held in the core, so their levels are left out of the gap.", "check_against_measurements": "This method missed its check: for six elements, differences between mean shifts were 0.32 V off, where 0.25 was allowed and predicting no change gives 0.44. That supports a large change's direction, and not its size. The other quantities are unchecked. Measured with Dy alone, in other stacks: about −0.25 V from a 1 nm cap, of which an unknown share reached the interface (Van Elshocht et al., Journal of Vacuum Science and Technology B 27, 209, 2009). No measured shift was compared for W.", "limits": "There is no silicon channel, gate metal or fixed charge, and the layer was put at the interface by hand. The potentials have no explicit long-range electrostatics. PET-MAD's energies favour large dipoles more than r²SCAN's do, so it probably exaggerates differences between layers. The slab's free faces can set its gap. The melt's height is fixed by an assumed volume for each oxide, which the added thickness mostly repeats.", "note": "This is one small glass. Its step scatters from glass to glass by 0.6 to 1.2 V, depending on the layer, so only the mean of many is a prediction. A state's shares are as our DFT code divides it among the atoms, and another division would give other shares.", "caution": "Some of these results are doubtful; see the notes after them.", "zero_of_the_shifts": "The blank only adds HfO₂ to HfO₂, which should shift nothing, yet its vacuum step lies 0.26 ± 0.05 V from that of the stack with no layer, for an unknown cause. So the zero of these shifts is unsure by about that much, and those from the blank were mostly more negative than the measured ones.", "threshold_shift_of_all_cells_V": {"mean": -0.297, "standard_error": 0.073, "cells": 128, "mean_from_the_stack_with_no_layer": -0.032}, "r2SCAN": {"vacuum_step_hafnia_less_silica_eV": -1.209, "slab_gap_eV": 3.38, "highest_filled_state_shares": {"O": 0.95, "Si": 0.0, "Hf": 0.05, "W": 0.0, "Dy": 0.0}, "lowest_empty_state_shares": {"O": 0.41, "Si": 0.0, "Hf": 0.04, "W": 0.52, "Dy": 0.03}, "threshold_shift_V": -0.156, "largest_force_left_eV_per_angstrom": 0.06, "dopants": {"Dy": {"effective_coordination_number": 5.1, "oxygen_bond_angstrom": 2.24, "share_of_its_oxygens_on_Si": 0.21, "share_of_its_oxygens_on_Hf": 0.47}, "W": {"effective_coordination_number": 4.84, "oxygen_bond_angstrom": 1.85, "share_of_its_oxygens_on_Si": 0.29, "share_of_its_oxygens_on_Hf": 0.43}}, "Si_O_Si_bridges": 43, "oxygens_on_one_Si": 10, "O_O_bonds": 0}, "structure_from_the_learned_potentials": {"cell_angstrom": [10.5, 10.5, 30.0], "elements": "O O O O O Si Si O Si Si Si Si O O O O O O Si O O O Si O Si Si O Si Si O O O O O O Si O O O O Si O O O O Si Si Si O O O Si Si Si O O O O O O O Si O O O Si O O Si Si O O Hf O O O Hf Hf O O O O Hf O O Hf O O Hf O Hf O O O Hf O O O O O Hf Hf O O O O O O O Hf O O O O O O O Hf Hf Hf Hf O O O O O Hf O O Hf Hf O O Hf Hf O O Hf Hf O Hf Hf O O O O W O O W Dy O W O O W O O O O O Dy O O O O O Dy O Dy", "tags": "00011101110100101100001110110011101000110001010010101100001001111000111112211211212111211122221112222112222221121112112221112222221211211211122111111111111111111111111111", "positions_angstrom": [[0.65, 7.372, 8.645], [7.923, 1.244, 8.874], [8.606, 9.774, 5.861], [2.919, 3.96, 12.691], [2.611, 8.559, 12.66], [7.811, 6.937, 10.004], [7.054, 9.508, 6.304], [6.454, 7.292, 10.835], [8.515, 2.71, 9.175], [5.448, 6.235, 11.538], [3.577, 5.791, 7.236], [5.735, 10.103, 13.876], [9.646, 9.429, 8.169], [1.666, 3.479, 5.309], [8.926, 8.094, 10.168], [0.365, 2.667, 7.407], [0.347, 4.65, 13.016], [4.442, 5.531, 10.532], [6.63, 6.561, 7.039], [2.725, 1.775, 6.93], [2.504, 6.864, 6.637], [7.392, 6.573, 8.484], [2.811, 2.414, 12.182], [1.705, 2.286, 11.022], [7.793, 4.458, 11.581], [6.426, 0.661, 8.611], [5.582, 0.453, 9.923], [9.651, 4.374, 14.044], [10.016, 9.482, 6.6], [9.395, 3.806, 5.536], [10.032, 2.465, 9.666], [8.49, 5.672, 10.778], [3.161, 10.246, 10.768], [0.58, 0.2, 6.418], [7.336, 10.134, 13.827], [1.262, 1.297, 7.42], [8.175, 3.65, 7.849], [7.003, 2.709, 5.61], [7.725, 3.26, 10.518], [1.808, 5.701, 11.121], [0.353, 3.848, 6.26], [1.536, 0.612, 8.849], [5.041, 6.431, 7.328], [4.25, 2.012, 11.542], [3.737, 4.37, 6.49], [2.419, 8.845, 11.078], [5.783, 1.675, 5.919], [3.136, 2.977, 5.925], [7.453, 6.76, 14.507], [4.432, 2.27, 5.192], [2.564, 1.52, 13.503], [7.929, 3.869, 6.263], [2.999, 6.114, 10.111], [0.596, 1.366, 10.268], [6.676, 9.743, 7.876], [6.801, 7.912, 6.134], [5.627, 1.62, 7.554], [6.175, 0.134, 5.477], [3.152, 7.723, 10.156], [0.434, 5.36, 6.877], [0.163, 8.031, 6.184], [10.297, 8.526, 9.394], [10.263, 0.545, 11.402], [4.741, 6.704, 12.881], [5.055, 0.712, 14.839], [0.928, 6.899, 7.09], [2.892, 5.455, 8.667], [7.207, 5.324, 6.152], [4.556, 0.473, 11.141], [1.826, 5.158, 12.653], [0.853, 8.902, 10.586], [2.189, 6.278, 13.725], [10.168, 2.325, 19.443], [1.59, 0.039, 22.795], [10.334, 8.144, 24.805], [6.834, 6.417, 21.082], [3.504, 1.815, 15.266], [3.337, 1.455, 23.278], [7.499, 7.575, 17.028], [10.329, 1.154, 21.126], [6.839, 0.085, 24.75], [1.609, 1.455, 19.211], [10.335, 6.704, 23.282], [4.922, 3.396, 15.208], [5.162, 1.182, 19.296], [8.578, 5.041, 20.661], [5.086, 7.818, 22.991], [5.241, 8.949, 18.985], [1.57, 10.323, 20.595], [6.857, 9.067, 20.905], [5.087, 9.292, 24.38], [8.598, 5.29, 22.796], [3.336, 0.086, 24.751], [8.583, 7.816, 22.994], [3.464, 2.28, 19.355], [3.341, 1.2, 21.122], [8.546, 3.578, 19.215], [6.833, 8.144, 24.808], [5.086, 2.57, 22.988], [6.838, 5.334, 24.75], [5.087, 4.041, 24.379], [1.614, 5.267, 20.723], [1.509, 6.399, 19.11], [10.339, 5.335, 24.755], [3.337, 5.336, 24.753], [3.337, 8.146, 24.806], [8.598, 0.038, 22.796], [1.589, 5.288, 22.796], [10.339, 0.084, 24.753], [10.277, 7.643, 19.306], [0.099, 3.926, 20.572], [8.587, 2.567, 22.993], [3.263, 9.209, 20.714], [9.519, 8.483, 14.86], [1.349, 9.115, 18.686], [1.586, 7.817, 22.995], [8.613, 8.88, 19.098], [6.882, 7.703, 19.287], [3.335, 6.706, 23.28], [6.834, 6.705, 23.282], [1.587, 9.291, 24.381], [6.763, 3.877, 20.931], [1.817, 3.228, 15.432], [10.321, 6.427, 21.132], [5.091, 0.042, 22.795], [10.339, 2.894, 24.803], [8.587, 9.29, 24.38], [6.835, 2.896, 24.804], [1.59, 2.567, 22.991], [1.589, 4.04, 24.38], [8.606, 10.156, 20.704], [3.339, 2.895, 24.805], [3.393, 6.422, 21.124], [5.127, 5.147, 20.62], [6.836, 1.457, 23.28], [10.429, 9.11, 20.845], [8.567, 1.059, 19.229], [8.59, 4.04, 24.38], [5.119, 10.181, 20.658], [6.886, 1.109, 21.176], [6.933, 2.344, 19.566], [10.338, 1.454, 23.279], [5.088, 5.291, 22.794], [3.212, 3.985, 20.343], [6.312, 4.943, 12.095], [1.947, 0.798, 16.225], [8.695, 7.14, 15.783], [9.508, 5.432, 15.273], [10.128, 7.472, 17.154], [3.404, 7.667, 14.263], [0.676, 9.305, 16.484], [10.388, 2.406, 17.378], [5.556, 3.47, 17.011], [2.349, 8.479, 15.453], [6.363, 4.989, 16.602], [0.536, 2.045, 15.79], [4.909, 8.771, 14.389], [10.264, 0.442, 15.11], [4.146, 6.464, 15.387], [5.259, 10.202, 12.337], [8.36, 4.184, 13.073], [3.383, 7.714, 19.154], [9.781, 2.878, 14.656], [5.301, 3.732, 18.892], [3.805, 2.531, 17.272], [8.594, 6.352, 19.202], [5.204, 6.382, 19.08], [5.774, 5.389, 14.435], [6.813, 2.292, 17.28], [9.35, 10.206, 13.267]]}, "structure_after_r2SCAN": {"cell_angstrom": [10.5, 10.5, 30.0], "elements": "O O O O O Si Si O Si Si Si Si O O O O O O Si O O O Si O Si Si O Si Si O O O O O O Si O O O O Si O O O O Si Si Si O O O Si Si Si O O O O O O O Si O O O Si O O Si Si O O Hf O O O Hf Hf O O O O Hf O O Hf O O Hf O Hf O O O Hf O O O O O Hf Hf O O O O O O O Hf O O O O O O O Hf Hf Hf Hf O O O O O Hf O O Hf Hf O O Hf Hf O O Hf Hf O Hf Hf O O O O W O O W Dy O W O O W O O O O O Dy O O O O O Dy O Dy", "tags": "00011101110100101100001110110011101000110001010010101100001001111000111112211211212111211122221112222112222221121112112221112222221211211211122111111111111111111111111111", "positions_angstrom": [[0.65, 7.372, 8.645], [7.923, 1.244, 8.874], [8.606, 9.774, 5.861], [3.021, 4.007, 12.588], [2.765, 8.491, 12.603], [7.874, 6.936, 9.987], [7.054, 9.508, 6.304], [6.559, 7.304, 10.871], [8.533, 2.7, 9.156], [5.548, 6.208, 11.488], [3.577, 5.791, 7.236], [5.922, 10.054, 13.813], [9.646, 9.429, 8.169], [1.666, 3.479, 5.309], [8.98, 8.093, 10.175], [0.365, 2.667, 7.407], [0.445, 4.704, 12.846], [4.562, 5.592, 10.416], [6.63, 6.561, 7.039], [2.725, 1.775, 6.93], [2.504, 6.864, 6.637], [7.392, 6.573, 8.484], [2.905, 2.479, 12.051], [1.741, 2.36, 10.952], [7.88, 4.434, 11.531], [6.426, 0.661, 8.611], [5.6, 0.375, 9.904], [9.822, 4.276, 13.897], [10.016, 9.482, 6.6], [9.395, 3.806, 5.536], [10.049, 2.47, 9.65], [8.559, 5.645, 10.71], [3.182, 10.297, 10.798], [0.58, 0.2, 6.418], [7.516, 10.043, 13.7], [1.262, 1.297, 7.42], [8.175, 3.65, 7.849], [7.003, 2.709, 5.61], [7.746, 3.229, 10.496], [1.956, 5.858, 11.129], [0.353, 3.848, 6.26], [1.536, 0.612, 8.849], [5.041, 6.431, 7.328], [4.319, 2.1, 11.351], [3.737, 4.37, 6.49], [2.505, 8.851, 11.046], [5.783, 1.675, 5.919], [3.136, 2.977, 5.925], [7.774, 6.681, 14.322], [4.432, 2.27, 5.192], [2.762, 1.53, 13.353], [7.929, 3.869, 6.263], [3.107, 6.194, 10.06], [0.651, 1.396, 10.23], [6.676, 9.743, 7.876], [6.801, 7.912, 6.134], [5.627, 1.62, 7.554], [6.175, 0.134, 5.477], [3.253, 7.805, 10.037], [0.434, 5.36, 6.877], [0.163, 8.031, 6.184], [10.338, 8.546, 9.398], [10.369, 0.538, 11.346], [4.81, 6.606, 12.829], [5.311, 0.614, 14.87], [0.928, 6.899, 7.09], [2.892, 5.455, 8.667], [7.207, 5.324, 6.152], [4.593, 0.521, 11.12], [1.947, 5.217, 12.614], [0.92, 8.879, 10.591], [2.302, 6.252, 13.777], [10.637, 2.057, 19.203], [2.074, -0.288, 22.53], [10.818, 7.817, 24.54], [7.315, 6.116, 20.825], [3.791, 1.799, 15.087], [3.821, 1.128, 23.013], [7.84, 7.421, 16.861], [10.798, 0.854, 20.864], [7.322, -0.241, 24.485], [2.059, 1.186, 18.934], [10.819, 6.377, 23.016], [5.264, 3.332, 14.998], [5.616, 0.922, 19.017], [9.042, 4.766, 20.401], [5.569, 7.492, 22.726], [5.717, 8.692, 18.727], [2.022, 10.022, 20.322], [7.323, 8.785, 20.654], [5.57, 8.965, 24.115], [9.081, 4.963, 22.53], [3.82, -0.241, 24.486], [9.067, 7.489, 22.728], [3.906, 2.004, 19.114], [3.813, 0.897, 20.854], [9.006, 3.301, 18.997], [7.316, 7.818, 24.543], [5.57, 2.243, 22.723], [7.322, 5.008, 24.485], [5.57, 3.714, 24.114], [2.094, 5.006, 20.455], [1.98, 6.158, 18.848], [10.823, 5.008, 24.49], [3.82, 5.01, 24.488], [3.821, 7.819, 24.541], [9.081, -0.288, 22.53], [2.072, 4.962, 22.531], [10.822, -0.243, 24.488], [10.742, 7.366, 19.063], [0.599, 3.651, 20.294], [9.07, 2.24, 22.728], [3.724, 8.922, 20.412], [9.813, 8.394, 14.699], [1.752, 8.896, 18.458], [2.07, 7.49, 22.73], [9.091, 8.62, 18.852], [7.344, 7.442, 19.038], [3.819, 6.379, 23.015], [7.318, 6.379, 23.016], [2.07, 8.964, 24.116], [7.219, 3.578, 20.688], [2.104, 3.221, 15.276], [10.793, 6.131, 20.87], [5.575, -0.284, 22.53], [10.822, 2.567, 24.537], [9.071, 8.963, 24.115], [7.318, 2.569, 24.539], [2.073, 2.24, 22.726], [2.073, 3.713, 24.115], [9.074, 9.878, 20.443], [3.822, 2.568, 24.54], [3.87, 6.141, 20.851], [5.6, 4.869, 20.365], [7.319, 1.13, 23.014], [10.892, 8.807, 20.622], [9.04, 0.787, 18.958], [9.074, 3.714, 24.115], [5.581, 9.904, 20.379], [7.36, 0.818, 20.899], [7.397, 2.068, 19.3], [10.822, 1.127, 23.014], [5.571, 4.964, 22.529], [3.676, 3.707, 20.082], [6.403, 4.917, 12.041], [2.247, 0.76, 16.006], [9.028, 7.012, 15.607], [9.73, 5.258, 15.184], [10.502, 7.294, 16.909], [3.604, 7.602, 14.209], [0.915, 9.248, 16.354], [10.718, 2.324, 17.154], [5.99, 3.276, 16.783], [2.625, 8.49, 15.397], [6.759, 4.83, 16.435], [0.849, 1.987, 15.552], [5.137, 8.684, 14.243], [10.558, 0.355, 14.935], [4.376, 6.435, 15.36], [5.324, 10.35, 12.35], [8.469, 4.135, 13.006], [3.861, 7.443, 18.847], [10.068, 2.759, 14.39], [5.787, 3.476, 18.656], [4.203, 2.416, 17.065], [9.064, 6.078, 18.942], [5.672, 6.115, 18.831], [6.018, 5.392, 14.367], [7.263, 2.095, 16.964], [9.535, 10.112, 13.169]]}, "notes_on_the_results": {"known_limit": "Where our DFT code holds a lanthanide's 4f shell in the core, it uses pslibrary's PAW files with an added f projector. That projector was set by agreement with VASP, so a repeat in VASP isn't wholly independent. "}, "run_times": ["melt and quench of 2 cells with the learned potential PET-MAD, 64 runs (170 atoms): 2,054 to 5,430 s each on 4 vCPUs (AMD EPYC, Intel Xeon).", "r²SCAN relaxation in our DFT code, 128 runs (170 atoms): 115 to 960 s each on 16 vCPUs (AMD EPYC, Intel Xeon).", "HSE06 single point in our DFT code, 4 runs (170 atoms): 704 to 1,156 s each on 16 vCPUs (AMD EPYC, Intel Xeon)."]}